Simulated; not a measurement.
{"formula": "ZrTi2Pd4Sb4", "space_group": "I-42m", "property": "Mössbauer parameters", "of": {"nucleus": "121Sb"}, "method": {"name": "r²SCAN", "program": "dft", "known_error": "In our tests its isomer shifts missed 16 measured ones by 0.5 mm/s on average, and its quadrupole couplings missed 83 measured ones of various elements, three of them Sb's, by 10% in the median."}, "notes": ["The parameters are for atoms at rest. Velocities are for the γ ray of 37.13 keV. The coupling is eQVzz, for the ground level's tabulated quadrupole moment Q of −543 mb (Stone, IAEA, INDC(NDS)-0833, 2021). A site's number counts its element's sites in the structure's order.", "The isomer shift is against InSb, from the density at the nucleus by a straight line that is fitted to the measured shifts of 16 sites. In our tests that line put InSb itself at +0.47 mm/s, and not at zero. How well it ranks similar crystals hasn't been tested.", "Spin–orbit coupling is left out, which can move the gradients at and beside Sb. In our tests it moved some heavy elements' by next to nothing, and Bi's in Bi₂Se₃ by over half.", "Where the asymmetry is near 1, the signs and Vzz's axis say little."], "caution": "The crystal's structure or ground state is in some doubt; see the notes after the results.", "structure": {"cell": {"a": 6.244, "c": 12.281}, "sites": [["Zr", "2a", 0, 0, 0], ["Ti", "4d", 0, 0.5, 0.25], ["Pd", "8i", 0.2415, 0.2415, 0.1325], ["Sb", "4c", 0, 0.5, 0], ["Sb", "4e", 0, 0, 0.2607]], "relaxed_in": "r²SCAN", "starting_structure": "a calculated one from the Open Quantum Materials Database"}, "values": {"sites": {"Sb1": {"isomer_shift_mm_per_s": 1.58, "quadrupole_coupling_mm_per_s": 2.71, "Vzz_1e21_V_per_m2": -6.17, "asymmetry": 0.63, "Vzz_axis": "at right angles to c"}, "Sb2": {"isomer_shift_mm_per_s": 1.8, "quadrupole_coupling_mm_per_s": -3.38, "Vzz_1e21_V_per_m2": 7.71, "asymmetry": 0.87, "Vzz_axis": "at right angles to c"}}, "mean_isomer_shift_mm_per_s": 1.69}, "ground_state": {"method": "r²SCAN", "program": "dft", "energy_above_hull_meV_per_atom": 9, "magnetic_order": "none"}, "notes_on_the_results": {"notes": ["By Löwdin's projections, Sb1's valence shell holds 1.60 s and 3.78 p electrons, of which the p orbital along the axis of Vzz holds 1.28 electrons, and the two across it 1.25 each on average; Sb2's valence shell holds 1.59 s and 3.74 p electrons, of which the p orbital along the axis of Vzz holds 1.21 electrons, and the two across it 1.27 each on average. These counts move charge from anions to cations, so they compare only between sites with like neighbours, and to about 0.03 electron. In our tests an imbalance of under 0.2 electron followed the gradient poorly. In a few test crystals an s electron was worth about −19 mm/s of shift, and a p electron +1.", "The remaining notes are on the crystal's structure and ground state.", "Without spin–orbit coupling, a narrow gap in r²SCAN of a compound of Sb, Te, Hg or Tl can be too wide as well as too narrow."]}, "run_times": {"this_property": ["r²SCAN single point with electric field gradients (11 atoms, 144 k-points): 22 s on 4 vCPUs (AMD EPYC).", "r²SCAN single point (11 atoms, 144 k-points): 27 s on 4 vCPUs (AMD EPYC).", "Together these used 3.3 vCPU-minutes."]}}